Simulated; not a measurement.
{"formula": "K2TeF6", "space_group": "P4_2/mnm", "property": "band gap", "method": {"name": "HSE06, without phonons or spin–orbit coupling, but for the values that name the coupling", "program": "dft"}, "notes": ["The change that spin–orbit coupling makes to the gap is from HSE06 made self-consistent with it.", "Coordinates of k are in the reciprocal axes of the conventional cell."], "values": {"band_gap_eV": 5.51, "gap_type": "direct", "valence_top_at": "R", "conduction_bottom_at": "R", "least_direct_gap_eV": 5.51, "band_gap_with_spin_orbit_eV": 5.28, "least_direct_gap_with_spin_orbit_eV": 5.28}, "structure": {"cell": {"a": 5.614, "c": 11.495}, "sites": [["K", "4e", 0, 0, 0.3361], ["Te", "2a", 0, 0, 0], ["F", "4f", 0.2624, 0.2624, 0], ["F", "8j", 0.3242, 0.3242, 0.3651]], "relaxed_in": "r²SCAN", "starting_structure": "a calculated one from the Open Quantum Materials Database"}, "ground_state": {"method": "r²SCAN", "program": "dft", "energy_above_hull_meV_per_atom": 76, "band_gap_eV": 4.61, "band_gap_with_spin_orbit_eV": 4.39, "magnetic_order": "none"}, "notes_on_the_results": {"notes": ["The valence bands are as high at a point near k = (0.41, 0, 0), to within 0.01 eV.", "The remaining notes are on the crystal's structure and ground state.", "The crystal lies 76 meV per atom above another structure of this formula, one built by analogy with a form of K₂GeF₆, in space group P31c."], "on_the_method": {"known_error": "In our tests on ten ionic halides to which it gave 4 to 6 eV, HSE06 was 1.1 to 2.6 eV narrower than the measured band gap."}}, "run_times": {"this_property": ["HSE06 single point with band energies, 2 runs (18 atoms): 13 s (18 k-points, bands at 2 k-points) and 16 s (16 k-points, bands at 4 k-points) on 16 vCPUs (Intel Xeon).", "HSE06+SOC single point with band energies (18 atoms, 18 k-points, bands at 2 k-points): 47 s on 32 vCPUs (Intel Xeon).", "Together these used 33 vCPU-minutes."]}}